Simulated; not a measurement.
{"formula": "C2H10ClFeN6O3S2", "space_group": "P-1", "property": "Bader charges", "method": {"name": "r²SCAN+rVV10, with Bader's analysis of the density", "program": "our DFT code", "known_error": "In our tests on over 100 crystals, our DFT code's and VASP's mean charges of an element differed by 0.01 e in the median, and by about 0.3 e at most, in perchlorates, where our DFT code's match a calculation with all the electrons."}, "notes": ["Sites are numbered by element in the order of the structure's list, and are given only where an element's atoms differ by 0.05 e or more.", "A Bader charge is not an oxidation state: in a salt it's usually smaller, and in an alloy it also counts how the atoms share the space.", "Our own script averages the atoms' charges, and gives any maximum of the density on a bond between two like atoms of a non-metal or metalloid to those atoms.", "The remaining notes are on the crystal's structure and ground state.", "Without a U, the gap in r²SCAN+rVV10 of a compound with moments on an open d shell can be several times too narrow.", "r²SCAN+rVV10 can choose the wrong magnetic order, or give one to a crystal that really has none."], "values": {"mean_charges_e": {"Fe": 1.14, "C": 1.12, "O": -0.7, "N": -0.86, "H": 0.51, "S": -0.23, "Cl": -0.76}, "charges_of_unlike_sites_e": {"O1": -0.42, "O2": -1.24, "O3": -0.43, "N1": -1.31, "N2": -1.31, "N3": 0.04, "N4": -1.3, "N5": -1.32, "N6": 0.05, "H1": 0.5, "H2": 0.48, "H3": 0.48, "H4": 0.48, "H5": 0.49, "H6": 0.48, "H7": 0.5, "H8": 0.49, "H9": 0.6, "H10": 0.6}, "mean_basin_volumes_Å3": {"Fe": 11.6, "C": 6.2, "O": 17.5, "N": 15.0, "H": 2.9, "S": 29.4, "Cl": 32.6}}, "structure": {"cell": {"a": 6.126, "b": 7.701, "c": 13.456, "alpha": 105.08, "beta": 91.32, "gamma": 108.6}, "sites": [["Fe", "2i", 0.1265, 0.2077, 0.3523], ["C", "2i", 0.0571, 0.1703, 0.1193], ["C", "2i", 0.0927, 0.6085, 0.3445], ["O", "2i", 0.2624, 0.0367, 0.4925], ["O", "2i", 0.2983, 0.6814, 0.995], ["O", "2i", 0.3622, 0.9134, 0.6711], ["N", "2i", 0.1386, 0.3224, 0.0852], ["N", "2i", 0.1254, 0.4281, 0.6359], ["N", "2i", 0.1609, 0.8544, 0.6648], ["N", "2i", 0.1715, 0.7049, 0.2772], ["N", "2i", 0.1635, 0.9375, 0.9052], ["N", "2i", 0.2368, 0.1187, 0.4341], ["H", "2i", -0.031, 0.6441, 0.9595], ["H", "2i", 0.0678, 0.7545, 0.2405], ["H", "2i", 0.1789, 0.4901, 0.5789], ["H", "2i", 0.2403, 0.3961, 0.6776], ["H", "2i", 0.2235, 0.0569, 0.881], ["H", "2i", 0.3026, 0.4129, 0.1109], ["H", "2i", 0.2721, 0.8928, 0.9426], ["H", "2i", 0.3354, 0.7231, 0.2586], ["H", "2i", 0.3216, 0.5793, 0.9404], ["H", "2i", 0.4031, 0.6959, 0.0544], ["S", "2i", 0.2485, 0.114, 0.1931], ["S", "2i", 0.2848, 0.5367, 0.4086], ["Cl", "2i", 0.3545, 0.3281, 0.8293]], "relaxed_in": "r²SCAN+rVV10", "starting_structure": "a calculated one from the Materials Cloud three-dimensional crystals database, as copied in the data set Massive Atomic Diversity"}, "ground_state": {"method": "r²SCAN+rVV10", "program": "our DFT code", "energy_above_hull_meV_per_atom": 240, "magnetic_order": "antiferromagnetic"}, "run_times": {"this_property": ["Our DFT code, r²SCAN+rVV10 single point with Bader charges (100 atoms, 45 k-points, spin-polarised): 6.5 min on 16 vCPUs (Intel Xeon)."]}}